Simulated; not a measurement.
{"formula": "Ca2RhSn2", "space_group": "C2/m", "property": "orbital make-up of the electronic states", "method": {"name": "r²SCAN, with Löwdin's projections of the states", "program": "our DFT code", "known_error": "In our tests on 61 crystals, our DFT code and VASP agreed within 0.05 eV on a centre and 1 point on a share nine times in ten, but another choice of orbitals often changes a share by 10 to 60% of itself, and typically moves a centre by 0.1 eV, or by 0.3 for an early metal's d and 0.7 for a metal's p."}, "notes": ["Our DFT code projects the states on free atoms' orbitals, made orthogonal by Löwdin's method, and our own script averages over energy, so counts and shares are approximate.", "A shell's centre is the mean energy of the middle 80% of its filled states, over all its element's atoms, and its marks are the means around their 10% and 90% points. Its count includes its share of the bonds, so a formally empty shell has one too.", "Energies are from the Fermi level, and states are counted down to −12 eV, or −17 for Sn 5s and Sn 5p. A shell may have gaps between its marks, so its centre is a mean and needn't be a level. Weight in a distant band can pull a mark far out, and the centre too.", "Densities of states are of both spins, and are converged to about 5%, except beside narrow peaks and in dips. Those at the Fermi level are averaged over about 0.1 eV, so beside a steep edge they take in its tail.", "The rest of the states lies in shells that aren't named, such as most elements' outer s, or in no orbital, as between the atoms. Most metals' empty p shells aren't projected on, so their neighbours' counts and shares take in part of that weight.", "The empty d shell of Ca is projected on for the shares, and not for the counts.", "The d shell of Ca is wide enough to take in part of the neighbours' states, so its weight at the Fermi level can be too high.", "These states are calculated without spin–orbit coupling, which would split Sn 5p."], "values": {"filled_shells": {"Rh 4d": {"electrons_per_atom": 8.6, "centre_eV": -2.11, "lower_mark_eV": -3.4, "upper_mark_eV": -0.9}, "Sn 5s": {"electrons_per_atom": 1.6, "centre_eV": -7.35, "lower_mark_eV": -8.7, "upper_mark_eV": -3.7}, "Sn 5p": {"electrons_per_atom": 3.3, "centre_eV": -2.19, "lower_mark_eV": -4.4, "upper_mark_eV": -0.4}}, "states_at_the_fermi_level_per_eV_per_atom": 0.59, "mean_states_per_eV_per_atom_in_ranges_from_the_fermi_level": {"−1.5 to 0 eV": 0.71, "−0.3 to 0 eV": 0.58, "0 to 0.3 eV": 0.51, "0 to 1.5 eV": 0.42}, "shares_at_the_fermi_level_percent": {"Sn 5p": 42, "Ca 3d": 25, "Rh 4d": 23, "Sn 5s": 2, "the rest": 8}, "states_at_the_fermi_level_per_eV_per_atom_of_its_element": {"Ca 3d": 0.37, "Rh 4d": 0.67, "Sn 5s": 0.031, "Sn 5p": 0.62}}, "structure": {"cell": {"a": 11.154, "b": 4.612, "c": 11.119, "beta": 117.01}, "sites": [["Ca", "4i", 0.004, 0, 0.1696], ["Ca", "4i", 0.186, 0, 0.6126], ["Rh", "4i", 0.28, 0, 0.1533], ["Sn", "4i", 0.3369, 0, 0.9411], ["Sn", "4i", 0.4839, 0, 0.6234]], "relaxed_in": "r²SCAN", "starting_structure": "a calculated one from the Open Quantum Materials Database"}, "ground_state": {"method": "r²SCAN", "program": "our DFT code", "energy_above_hull_meV_per_atom": 11, "magnetic_order": "none"}, "notes_on_the_results": {"notes": ["Within 1.5 eV of the Fermi level the density of states, per eV and atom and averaged over about 0.1 eV, is highest (0.89) at −1.35 eV. Within 1.5 eV of the Fermi level it is lowest (0.32) at +1.10 eV."]}, "run_times": {"this_property": ["Our DFT code, r²SCAN single point with density of states, 2 runs (10 atoms, 9×9×9 k-mesh, 16×16×16 k-mesh for the density of states): 1.9 to 2.1 min each on 16 vCPUs (AMD EPYC).", "Of these, the runs added for the analysis of the shells (methods run: r²SCAN) used 31 vCPU-minutes.", "Of these, the runs added for the analysis of the Fermi level (methods run: r²SCAN) used 33 vCPU-minutes.", "A calculation may also rest on runs that weren't added for it."]}}